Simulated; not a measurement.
{"formula": "Ba2SrCu2", "space_group": "P4/mbm", "property": "optical response and colour of a metal", "method": {"name": "r²SCAN", "program": "dft", "known_error": "In our tests on 21 metals, its reflectance near 633 nm missed the measured one by 4 percentage points in the median, but by 19 to 28 in copper, TiN and AuAl₂, and in an earlier test by 38 in VN."}, "notes": ["The spectrum is that of independent particles, without local fields or spin–orbit coupling. The free electrons' damping isn't calculated, but taken as 0.1 eV. The transitions between bands are smeared by 0.1 eV, and their lifetimes, which would smooth peaks and dips, are left out.", "A reflectance is a flat surface's at normal incidence, and the colour is that of its mirror reflection in daylight. They and ε are means over polarisations. The film is free-standing and has that mean ε, and the sunlight is AM1.5G. The sphere is far smaller than the wavelength, and a value for a range is a mean over photon energy. The dip is the lowest clear local minimum from 390 to 750 nm, and its place is only rough.", "r²SCAN puts the filled d bands of Cu too high, so any transitions from them begin too low, in a true metal by some tenths of an eV.", "The lowest plasmon is taken as the first energy at which ε₁ rises through zero with an ε₂ under 2, or under 5 if that zero is sharp. The strongest peak of energy loss can lie far higher."], "structure": {"cell": {"a": 8.604, "c": 4.792}, "sites": [["Ba", "4g", 0.1683, 0.6683, 0], ["Sr", "2b", 0, 0, 0.5], ["Cu", "4h", 0.3978, 0.8978, 0.5]], "relaxed_in": "r²SCAN", "starting_structure": "a calculated one from the Alexandria database"}, "values": {"unscreened_plasma_energy_of_free_electrons_eV": 2.12, "least_unscreened_plasma_energy_over_polarisations_eV": 2.04, "polarisation_of_plasmon_and_onset": "none, as they are those of the mean ε", "lowest_plasmon_eV": 7.39, "interband_onset_eV": null, "reflectance_percent": {"450 nm": 46, "550 nm": 49, "633 nm": 58, "650 nm": 60}, "permittivity_at_633_nm": {"ε1": -6.0, "ε2": 9.1}, "dip_in_reflectance": {"wavelength_nm": 430, "reflectance_percent": 43}, "interband_ε2": {"0.5 eV": 59, "0.75 eV": 47, "1 eV": 34, "1.25 eV": 23, "1.5 eV": 16, "2 eV": 8.8, "3 eV": 5.8, "5 eV": 2.7}, "plasmonic_quality_−ε1/ε2_at_633_nm": 0.65, "colour_CIELAB": {"L*": 77, "a*": 4, "b*": 3, "C*": 5}, "sunlight_absorbed_by_an_opaque_piece_percent": 40, "daylight_through_a_10_nm_film_percent": 45, "width_of_hyperbolic_range_eV": 0.0, "absorption_of_a_small_sphere_in_water_um2_per_um3": {"400 to 700 nm": 35, "700 to 1350 nm": 6.9}, "mean_interband_ε2_from_800_to_2500_nm": 35}, "ground_state": {"method": "r²SCAN", "program": "dft", "energy_above_hull_meV_per_atom": 96, "magnetic_order": "none"}, "notes_on_the_results": {"notes": ["The free electrons' plasma energy is 2.12 eV (2.0 across c and 2.3 along c). With the transitions between bands, the lowest plasmon lies at 7.39 eV, where the mean ε₁ rises through zero and ε₂, with the free electrons' part, is 1.1. By axis, the lowest plasmons are: 7.27 eV (a zero at 0.31 eV is too damped) across c and 6.82 eV (a zero at 2.85 eV is too damped) along c.", "The mean ε₂ of the transitions between bands is already over 1 at 0.3 eV, the lowest energy that is looked at, so no onset is given. A clear window, in which it stays under 1 just above the plasmon, is looked for only where the plasmon lies under 5 eV.", "At 633 nm, depending on the polarisation, it reflects 60% across c and 55% along c, a contrast of 5 points.", "Between 0.5 and 5 eV, a small sphere of it in water absorbs with its most prominent peak at 3.99 eV, where its cross-section for each volume is 128 μm² per μm³ and ε is −2.6 + 2.8i. The sphere's plasmon needs ε₁ near −3.5 and a small ε₂.", "From 2.85 eV to 3.30 eV, ε₁ is negative for one polarisation and positive for another, and that is the widest of several such stretches. But to count as hyperbolic it has to be larger in size than ε₂ in both, and no such range is 0.05 eV wide. Within that stretch it comes nearest at 3.00 eV, where ε is −3.8 + 5.9i across c and 1.2 + 5.7i along c."]}, "run_times": {"this_property": ["r²SCAN single point with independent-particle optics (10 atoms, 225 k-points, 193 bands, k·p interpolation between the k-points): 2.1 min on 4 vCPUs (AMD EPYC)."]}}